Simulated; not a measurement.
{"formula": "Nb4W3Mo", "space_group": "Pmmm", "property": "relaxed structure and formation energy", "method": {"name": "r²SCAN", "program": "dft", "known_error": "On alloys and other crystals with few anions or none in our tests, it missed measured formation enthalpies by 0.05 eV per atom and volumes by 1.5% on average. Its competing phases and elements may have used any of our builds. Put on one zero, their energies agreed within 0.13 meV per atom in nine of ten, but about one magnetic run in fifty ended in another state."}, "notes": ["A learned potential took the relaxation's first steps, and DFT finished it. No distortion of lower symmetry was looked for, except any that an order of spins or orbitals brings, so the crystal may be unstable against one.", "The values with spin–orbit coupling rest on a further run, with no atom moved. All the others leave it out.", "The hull is built from a list of measured and predicted phases of these elements, in the same method. Most of those were relaxed by a learned potential and then loosely by DFT, which in a few left the potential's cell as it was.", "In our tests the cohesive energies of 22 transition metals missed by 0.4 eV per atom on average, and a compound carries its elements' errors in proportion.", "The states at the Fermi level are averaged over about 0.1 eV.", "A label such as Nb1 counts that element's sites, in the structure's order.", "The formation energy is relative to bcc Nb, bcc W and bcc Mo.", "Our list of phases has no other structure of this formula, so none was compared."], "structure": {"cell": {"a": 3.227, "b": 4.56, "c": 9.117}, "sites": [["Nb", "1a", 0, 0, 0], ["Nb", "1c", 0, 0, 0.5], ["Nb", "2r", 0, 0.5, 0.2511], ["W", "1f", 0.5, 0.5, 0], ["W", "2s", 0.5, 0, 0.2495], ["Mo", "1h", 0.5, 0.5, 0.5]], "relaxed_in": "r²SCAN", "before_relaxation": {"source": "a calculated one from the Alexandria database", "space_group": "Pmmm", "cell": {"a": 3.235, "b": 4.585, "c": 9.167}, "sites": [["Nb", "1a", 0, 0, 0], ["Nb", "1c", 0, 0, 0.5], ["Nb", "2r", 0, 0.5, 0.2509], ["W", "1f", 0.5, 0.5, 0], ["W", "2s", 0.5, 0, 0.2496], ["Mo", "1h", 0.5, 0.5, 0.5]]}}, "values": {"formation_energy_eV_per_atom": -0.055, "energy_above_hull_meV_per_atom": 22, "cohesive_energy_eV_per_atom": 6.96, "band_gap_eV": 0.0, "states_at_fermi_level_per_eV_per_atom": 0.58, "unenhanced_sommerfeld_coefficient_mJ_per_K2_per_mol_of_atoms": 1.36, "density_g_per_cm3": 12.61, "volume_Å3_per_atom": 16.77, "magnetic_order": "none", "formation_energy_with_spin_orbit_eV_per_atom": -0.047, "band_gap_with_spin_orbit_eV": 0.0, "states_at_fermi_level_with_spin_orbit_per_eV_per_atom": 0.57, "dimensions_of_bonding": 3, "is_polar": false, "nearest_neighbours_Å": {"Nb–Mo": 2.78, "Nb–W": 2.79}, "neighbours": {"Nb1": "8 W at 2.79 Å and 6 Nb at 3.23 Å", "Nb2": "4 Mo at 2.79 Å, 4 W at 2.80 Å and 6 Nb (4 at 3.22 and 2 at 3.23 Å)", "Nb3": "2 Mo at 2.78 Å, 6 W (4 at 2.79 and 2 at 2.80 Å) and 6 Nb (2 at 3.22 and 4 at 3.23 Å)", "W1": "8 Nb (4 at 2.79 and 4 at 2.80 Å) and 6 W (4 at 3.22 and 2 at 3.23 Å)", "W2": "8 Nb (6 at 2.79 and 2 at 2.80 Å), 4 W (2 at 3.22 and 2 at 3.23 Å) and 2 Mo at 3.23 Å", "Mo": "8 Nb (4 at 2.78 and 4 at 2.79 Å), 2 Mo at 3.23 Å and 4 W at 3.23 Å"}, "lowest_mixture_of_other_formulas": [{"formula": "NbW", "space_group": "Fd-3m", "share_of_atoms": 0.705, "formation_energy_eV_per_atom": -0.058, "structure_is_from": "OQMD"}, {"formula": "Nb5Mo4", "space_group": "P-3m1", "share_of_atoms": 0.204, "formation_energy_eV_per_atom": -0.125, "structure_is_by_analogy": true}, {"formula": "Nb3W2Mo3", "space_group": "Immm", "share_of_atoms": 0.091, "formation_energy_eV_per_atom": -0.117, "structure_is_by_analogy": true}], "energy_above_that_mixture_meV_per_atom": 22}, "notes_on_the_results": {"notes": ["The relaxed crystal is itself among the listed phases, one from Alexandria.", "No lower state came from starting with parallel spins."]}, "run_times": {"relaxation_and_ground_state": ["The learned potential PET-MAD, first guess at the structure, which DFT may not use (8 atoms): 12 s on 4 vCPUs (AMD EPYC).", "r²SCAN single point, 5 runs (8 atoms): from 9 s (240 k-points, light settings) to 18 s (640 k-points) on 4 vCPUs (AMD EPYC), summing to 67 s.", "r²SCAN relaxation, 2 runs (8 atoms): 8 s (288 k-points, 6 steps) and 9 s (640 k-points, 4 steps) on 16 vCPUs (AMD EPYC).", "r²SCAN single point with band energies (8 atoms, 324 k-points, bands at 269 k-points): 8 s on 16 vCPUs (AMD EPYC).", "r²SCAN single point with density of states (8 atoms, 180 k-points, 1,440-point k-mesh for the density of states): 8 s on 16 vCPUs (AMD EPYC).", "r²SCAN+SOC single point with density of states (8 atoms, 180 k-points, 1,440-point k-mesh for the density of states): 26 s on 16 vCPUs (AMD EPYC).", "Together these used 21 vCPU-minutes."]}}